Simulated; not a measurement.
{"formula": "Lu(OH)Se", "space_group": "P2_1/m", "property": "effective masses", "method": {"name": "r²SCAN without spin–orbit coupling or phonons, as the bare bands' conductivity masses, averaged over each edge's carriers at 300 K", "program": "The DFT code and BoltzTraP2 26.3.1", "known_error": "In our tests against HSE06 with spin–orbit coupling, r²SCAN's mean masses were 8% off for the electrons of 12 semiconductors and 13% off for the holes of nine, which were mostly too light."}, "notes": ["A carrier's mass is the harmonic mean over directions.", "The distance to the next band is the least at one k-point, among the states within 0.1 eV of the edge.", "r²SCAN puts lutetium's filled 4f level too high, so it may form the valence top here or mix into it, where a real crystal's doesn't.", "Coordinates of k are in the reciprocal axes of the conventional cell.", "The remaining notes are on the crystal's structure and ground state.", "The gap in r²SCAN is typically 20 to 30% too narrow, by our tests."], "structure": {"cell": {"a": 5.596, "b": 3.924, "c": 6.328, "beta": 114.18}, "sites": [["Lu", "2e", 0.1454, 0.25, 0.2781], ["O", "2e", 0.8327, 0.25, 0.9041], ["H", "2e", 0.6544, 0.25, 0.8935], ["Se", "2e", 0.6866, 0.25, 0.3541]], "relaxed_in": "r²SCAN", "starting_structure": "a calculated one, made by putting other elements into a structure from the Materials Project or the Crystallography Open Database and relaxing it with the learned potential PET-OMat"}, "values": {"electron_mass_mₑ": 1.0, "electron_masses_by_direction_mₑ": {"along b": 0.79, "at 7° from the normal to the ab plane": 1.0, "at 7° from a": 1.4}, "electron_density_of_states_mass_mₑ": 2.2, "effective_density_of_conduction_states_at_300_K_per_cm3": 8.4e+19, "conduction_bottom_at": "near k = (0.05, 0.35, −0.03)", "distance_to_the_next_conduction_band_eV": 0.4, "hole_mass_mₑ": 0.73, "hole_masses_by_direction_mₑ": {"along b": 0.33, "along a": 0.91, "normal to the ab plane": 30}, "hole_density_of_states_mass_mₑ": 1.8, "effective_density_of_valence_states_at_300_K_per_cm3": 6.3e+19, "valence_top_at": "zone-boundary point k = (0, 0, 0.5)", "distance_to_the_next_valence_band_eV": 0.47}, "ground_state": {"method": "r²SCAN", "program": "dft", "energy_above_hull_meV_per_atom": 0, "magnetic_order": "none"}, "run_times": {"this_property": ["r²SCAN single point with band energies, 2 runs (8 atoms, 72 k-points): 5 s (bands at 1 k-point) and 20 s (bands at 115 k-points) on 4 vCPUs.", "r²SCAN single point with band energies, 4 runs (8 atoms, 72 k-points): from 6 s (bands at 283 k-points) to 12 s (bands at 256 k-points) on 16 vCPUs (Intel Xeon), summing to 38 s.", "BoltzTraP2, band interpolation and Boltzmann transport (8 atoms, 3 bands, 614 irreducible k-points): 12 s on 4 vCPUs (AMD EPYC).", "Together these used 13 vCPU-minutes."]}}